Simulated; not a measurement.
{"reaction": "[BH2(NMe2)]2 → 2 BH2(NMe2)", "what": "Splitting the dimer of (dimethylamino)borane, in the gas", "ligands": {"NMe2": "dimethylamido"}, "about": "Each species is calculated as one uncharged molecule in vacuum, in its lowest form found, whatever its form in a real solid, liquid or vapour. Molecules are chosen to fill series, and some have never been made.", "series": ["Splitting the dimer of MH2(NMe2), in the gas", "Splitting the dimer of B(NMe2)Z2, in the gas", "Splitting the dimer of BH2Z, in the gas"], "method": {"program": "The DFT code, in Gaussian basis sets, with all electrons and scalar relativity (X2C).", "structures": "Shapes, conformers and spins were searched with the learned potential OrbMol-v2. The lowest few of each spin were then relaxed in PBE0-D3(BJ), which also gave the harmonic vibrations. That used x2c-TZVPPall on C and H, and the energies' basis on other atoms.", "energies": "Single points on those structures, each with a search for lower electronic states, in x2c-TZVPPall (quadruple zeta from K on) with added diffuse functions, and with no counterpoise correction. Open shells are unrestricted, and so is a singlet where that lowers it. Each species has the spin that is lowest in ωB97M-V, which is the main method. ωB97M(2) is a double hybrid.", "CCSD(T)": "On restricted Hartree–Fock orbitals, in x2c-TZVPPall, plus MP2's change on going to x2c-QZVPPall with added diffuse functions. Hf to Hg instead have cc-pwCVTZ-PP and cc-pwCVQZ-PP, with core potentials. The valence is correlated, with any shells just under it, and the rest is frozen. It isn't extrapolated to a complete basis.", "thermal_terms": "An ideal gas at 1 bar, of rigid rotors with PBE0-D3(BJ)'s unscaled harmonic vibrations. The entropy of modes under about 100 cm⁻¹ is damped by Grimme's formula. Only one conformer counts, so entropies and free energies of floppy molecules are rough. All the methods share these terms, and the spin–orbit shift.", "charges_and_bond_orders": "Intrinsic charges and spin populations come from the DFT code's own form of intrinsic atomic orbitals, and bond orders are Wiberg–Mayer indices in similar orbitals.", "spin_orbit_coupling": "Only degenerate radicals' first-order lowering is counted, from their PBE0 orbitals, or for a free atom from the DFT code's built-in PBE atom."}, "check_against_measurements": "This reaction counts as unchecked, as the check had too few cases like it. On 20 measured enthalpies of splitting dimers (halides of Li, Na, K, Al, Ga, In, Sn and Fe, and Al2Me6), ωB97M-V is off by a mean of 5 kJ/mol (3.1%), and passes the marks that were set beforehand.", "check_of_the_search": "Of 139 random reactions that were searched again, with 2.5 times the effort and other random starts, 0 of 263 species and 2 of 32 saddles came out over 4 kJ/mol lower. The largest fall in a barrier was 41 kJ/mol (13%). The reaction enthalpies moved by a mean of 0.1 kJ/mol (0.04%). That leaves out 1 whose repeat hadn't ended.", "products_less_reactants": {"enthalpy_at_298_K_kJ_per_mol": {"ωB97M-V": 80.6, "PBE0-D3(BJ)": 86.4, "r²SCAN-D4": 76.0, "ωB97M(2)": 82.8, "CCSD(T)": 83.5}, "agreement": "The 5 values agree on its sign. They span 10 kJ/mol, or 13% of ωB97M-V's.", "its_parts_kJ_per_mol": {"ωB97M-V electronic energy": 91.6, "spin–orbit shift": 0.0, "PBE0-D3(BJ) zero-point energy": -15.8, "heating to 298 K": 4.8}, "PBE0-D3(BJ)_entropy_at_298_K_J_per_mol_K": 199, "ωB97M-V_Gibbs_energy_at_1_bar_kJ_per_mol": {"298 K": 21, "500 K": -20, "700 K": -60}, "D3(BJ)_dispersion's_part_of_PBE0's_value_kJ_per_mol": 21.3}, "ceilings_on_the_rate": {"method": "A rough ceiling, as no path was searched: the equilibrium constant, times the rate at which the two products would rejoin if every collision of hard spheres 5 Å across did so, and at most kT/h. A barrier to rejoining, a change of spin or the need to line up makes the real rate lower, perhaps by powers of ten. It's the forward rate alone, in the high-pressure limit, so a small molecule at a reactor's pressure can be far slower, and a surface far faster. The rates aren't checked against measurements, and an error of 10 kJ/mol changes one 8-fold at 300 °C. The methods share their entropies, whose error can be tenfold too, and isn't in the spread.", "200 °C": {"log10_of_the_rate_per_s": {"ωB97M-V": 11.1, "PBE0-D3(BJ)": 10.5, "r²SCAN-D4": 11.6, "ωB97M(2)": 10.9, "CCSD(T)": 10.8}, "spread_across_methods_in_powers_of_ten": 1.1, "in_ωB97M-V": {"set_by": "the products' parting", "ΔH_kJ_per_mol": 80, "log10_of_the_prefactor_of_exp(−ΔH/RT)_per_s": 20.0}}, "300 °C": {"log10_of_the_rate_per_s": {"ωB97M-V": 12.6, "PBE0-D3(BJ)": 12.1, "r²SCAN-D4": 13.1, "ωB97M(2)": 12.4, "CCSD(T)": 12.4}, "spread_across_methods_in_powers_of_ten": 0.9, "in_ωB97M-V": {"set_by": "the products' parting", "ΔH_kJ_per_mol": 79, "log10_of_the_prefactor_of_exp(−ΔH/RT)_per_s": 19.9}}, "400 °C": "In every method it's at the cap that kT/h sets, 10^13.1 per s, so the energies don't limit it."}, "species": [{"species": "[BH2(NMe2)]2", "name": "(dimethylamino)borane dimer", "formula": "C4H16B2N2", "spin": "singlet", "starts_relaxed": {"by the learned potential": 64, "by DFT, until clearly higher": 2}, "in_PBE0-D3(BJ)": {"bonds_to_the_centre": [{"ligand": "H", "count": 4, "distances_Å": {"B–H": 1.207}, "bond_order": 0.97, "relaxed_force_constant_N_per_m": 340, "ligand's_intrinsic_charge_e": -0.01}, {"ligand": "NMe2", "count": 2, "binds": "bridging", "distances_Å": {"B–N": [1.597, 1.597]}, "sum_of_those_bonds'_orders": 1.53, "ligand's_intrinsic_charge_e": 0.12}], "angles_degrees": {"H–B–H": [115], "H–B–N": [111, 113], "N–B–N": [94]}, "distance_between_the_centres_Å": 2.175, "bond_order_between_the_centres": 0.04, "centre's_charge_e": {"intrinsic": -0.1, "Bader": 1.97}, "dipole_moment_D": 0.51, "highest_filled_level_eV": -7.52, "orbital_gap_eV": 7.36, "zero_point_energy_kJ_per_mol": 566.6, "entropy_at_298_K_J_per_mol_K": 380, "strongest_harmonic_infrared_bands_[cm⁻¹,km/mol]": [[1004, 118], [1164, 228], [2478, 270], [2546, 297], [3043, 166]], "atoms_Å": "B 0.000 0.000 0.000; H -0.619 0.650 0.808; H 1.117 -0.297 0.341; C -0.894 1.812 -1.596; N 0.010 0.671 -1.449; C 1.329 1.021 -1.970; H -0.992 2.082 -2.651; H -0.511 2.670 -1.037; H -1.878 1.559 -1.211; H 1.999 0.173 -1.860; H 1.260 1.285 -3.028; H 1.739 1.871 -1.419; B -0.586 -0.717 -1.968; H -1.624 -0.580 -2.569; H 0.256 -1.351 -2.553; C -2.199 -1.339 -0.059; N -0.803 -1.290 -0.493; C -0.159 -2.573 -0.217; H -2.253 -1.536 1.014; H -2.734 -2.124 -0.599; H -2.684 -0.387 -0.262; H 0.878 -2.534 -0.540; H -0.190 -2.788 0.854; H -0.670 -3.375 -0.756"}}, {"species": "BH2(NMe2)", "name": "(dimethylamino)borane", "formula": "C2H8BN", "spin": "singlet", "starts_relaxed": {"by the learned potential": 24, "by DFT, until clearly higher": 1}, "in_PBE0-D3(BJ)": {"bonds_to_the_centre": [{"ligand": "H", "count": 2, "distances_Å": {"B–H": 1.197}, "bond_order": 0.98, "relaxed_force_constant_N_per_m": 369, "ligand's_intrinsic_charge_e": 0.01}, {"ligand": "NMe2", "count": 1, "distances_Å": {"B–N": 1.384}, "bond_order": 1.45, "relaxed_force_constant_N_per_m": 692, "ligand's_intrinsic_charge_e": 0.03}], "angles_degrees": {"H–B–H": [122], "H–B–N": [119]}, "centre's_charge_e": {"intrinsic": -0.04, "Bader": 1.97}, "dipole_moment_D": 1.97, "highest_filled_level_eV": -7.44, "orbital_gap_eV": 7.25, "zero_point_energy_kJ_per_mol": 275.4, "entropy_at_298_K_J_per_mol_K": 289, "strongest_harmonic_infrared_bands_[cm⁻¹,km/mol]": [[1562, 76], [2567, 118], [2648, 147], [3021, 111], [3066, 63]], "atoms_Å": "B 0.000 0.000 0.000; H -0.900 -0.788 0.026; H 0.242 0.659 -0.969; C 0.583 -0.589 2.350; N 0.787 0.154 1.128; C 1.898 1.076 1.204; H -0.262 -1.264 2.235; H 0.385 0.087 3.189; H 1.473 -1.177 2.602; H 2.004 1.605 0.260; H 1.743 1.807 2.005; H 2.831 0.544 1.418"}}], "notes_on_the_results": {"remarks": ["The dimer is bridged by 2 NMe2."]}, "run_times": ["search over shapes, conformers and spins, with the learned potential OrbMol-v2, 2 runs (12 to 24 atoms): 45 to 182 s each on 4 vCPUs (AMD EPYC).", "PBE0-D3(BJ) relaxations and vibrations, in the DFT code (24 atoms): 169 s on 8 vCPUs (AMD EPYC).", "single points in four functionals, with PBE0's charges and bond orders, in the DFT code (24 atoms): 120 s on 8 vCPUs (AMD EPYC).", "PBE0-D3(BJ) relaxations and vibrations, in the DFT code (12 atoms): 67 s on 4 vCPUs (AMD EPYC).", "single points in four functionals, with PBE0's charges and bond orders, in the DFT code (12 atoms): 63 s on 4 vCPUs (AMD EPYC).", "CCSD(T) in a triple-zeta basis, and MP2 in a quadruple-zeta one, in the DFT code (24 atoms): 350 s on 32 vCPUs (AMD EPYC).", "CCSD(T) in a triple-zeta basis, and MP2 in a quadruple-zeta one, in the DFT code (12 atoms): 39 s on 8 vCPUs (AMD EPYC)."]}